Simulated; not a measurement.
{"step": "RhCl(CO)2* + AlI3* → AlClI3* + Rh(CO)2*", "face": "RhAl(110)", "about": "Part of a network of reactions for the thermal atomic layer deposition of RhAl on itself. The slab was cut from the crystal at rev-vdW-DF2's lattice (a = 2.990 Å), and is 6.4 Å thick, with its lowest 50% of atoms held and Al and Rh outermost. In rev-vdW-DF2 it had the lowest surface energy of 8 endings of 5 low-index faces that aren't polar, each in its smallest cell, at chemical potentials midway between those of the film's equilibria with its two neighbouring solids. In rev-vdW-DF2's tests of this slab with Cl, CO and an adatom, a finer k-mesh than the energies' moved an energy of adsorption by up to 0.04 eV (2.3%), a wider cell (where the site was the same) by 0.009 eV (0.5%), and more held layers by 0.06 eV (3.7%), where the percentages are of those energies' mean size.", "method": "Plane-wave PAW DFT in our DFT code. rev-vdW-DF2 made the structures and vibrations, from starts that learned potentials proposed, and r²SCAN+rVV10, optB88-vdW and RPBE are single points on those structures. optB88-vdW is close kin to rev-vdW-DF2, so their agreement shows little, and RPBE has no dispersion, so it binds large fragments too weakly. A star marks what is adsorbed. Each fragment is alone in its cell on a clean face, where a film that grows is crowded and rough. Energies are electronic, with no zero-point energy unless they say so. The slab is Al56Rh56, with its lowest 56 atoms held, in a cell of 1.77 nm² by 25 Å, with a dipole correction. Its k-mesh is 2×2 shifted for structures and 2×2 shifted for energies, which are extrapolated from a Gaussian smearing of 0.2 eV. Each energy had a search for lower electronic states. rev-vdW-DF2's also tested for a magnet, and the other methods have spin only where it found one. Wavenumbers are with the slab held still, so by the reduced mass the stretch of a bond to one of its atoms is too low, by up to about half where that atom is much the lighter. Reactants and products are each at their lowest found, and apart, from runs that aren't among those timed here. For a metal complex that any cycle doses, a whole silane, H2, O2, O3 and N2O, that is only among the forms in which it lands from the gas. Atoms count as bonded within 1.22 times the sum of their covalent radii plus 0.1 Å, and hollows of different stacking aren't told apart.", "search": "The learned potential PET-MAD began 36 scans and 80 guesses with the bonds half made, and refined the lowest. DFT tried 1 of the lowest paths, and a lower one may exist. Moves between sites and conformers are taken to be faster than the step. One calculator jumped between all these structures, which is the likely cause of any warning on its trajectory's energy.", "known_errors": ["Against 15 barriers of small molecules on Ru, Rh, Ir and NiAl, derived from measurements (three are those of functionals that match molecular beams, one of them RPBE), the mean absolute error was 0.41 eV (46% of the mean size) in rev-vdW-DF2, 0.50 (55%) in r²SCAN+rVV10, 0.35 (39%) in optB88-vdW and 0.16 (18%) in RPBE. On average rev-vdW-DF2 put the 7 from the gas 0.56 eV (77%) too low, the 5 splittings on the surface 0.29 eV (31%) too low and the 3 recombinations 0.28 eV (22%) too high. In rev-vdW-DF2, 29 differences between them of over 0.2 eV (0.87 on average) were 58% off, and 86% had the right sign. So rev-vdW-DF2 missed our pass mark (0.2 eV and 25%, with differences under 50% off and 85% right in sign). RPBE met it. Trends between faces are barely tested. No measured case had a halogen, a precursor or a large ligand, or was on Mo or a silicide.", "In all 26 whole reactions that were checked against tabulated enthalpies (of metal halides, carbonyls and RuO₄), all four methods put the way from the gaseous precursor to the film too far uphill, by a mean 1.6 to 1.9 eV a molecule (47% to 57% of the mean size). Their spread doesn't show this error, and how it's shared among the steps is unknown.", "A random 162 steps were searched again on PET-MAD alone, about three times as hard and from another seed. In rev-vdW-DF2 its top was over 0.1 eV lower (about 14% of a typical barrier) in 24, and that much higher in 11. Only 10 of the lower ones were converged saddles that lead to the products, and those were at most 0.5 eV lower.", "As a test of the program alone, VASP made r²SCAN+rVV10 single points on the same structures for 1099 steps of smaller fragments without spin. Its barriers differed from our DFT code's by a mean 0.004 eV (0.6% of their mean size), and by at most 0.03."], "outcome": "On the lowest proposed path DFT found no saddle, and its start relaxed straight to the products. The top is no stationary point: DFT relaxed it with its reacting coordinates held where PET-MAD's path was highest, and with springs on any other bond within the adsorbate that was about to part.", "reaction_energy_eV": {"rev-vdW-DF2": -0.33, "r²SCAN+rVV10": -0.37, "optB88-vdW": -0.39, "RPBE": -0.56, "range": "0.23 eV, 56% of their mean size (0.06 eV without RPBE)", "signs": "agree"}, "in_rev-vdW-DF2": {"apart": {"RhCl(CO)2*": "Rh to 1 Al and 2 Rh; C to 1 Rh (×2); Cl to 1 Al and 1 Rh", "AlI3*": "Al to 2 Al and 1 Rh; I to 1 Rh (×3)", "AlClI3*": "I to 1 Rh (×2); I to 1 Al and 2 Rh", "Rh(CO)2*": "Rh to 2 Al and 2 Rh; C to 1 Rh (×2)"}, "along_the_path": {"top": {"eV_against_the_top_on_the_structures_mesh": 0.0, "parting_Rh1–Cl6_Å": 2.26, "forming_Cl6–Al7_Å": 4.22, "bonded": "Rh to 2 Al and 2 Rh; C to 1 Rh; Cl to 1 Rh; I to 1 Rh (×2)"}, "after": {"eV_against_the_top_on_the_structures_mesh": -1.47, "parting_Rh1–Cl6_Å": 4.18, "forming_Cl6–Al7_Å": 2.15, "bonded": "Rh to 2 Al and 2 Rh; C to 1 Rh; I to 1 Al and 2 Rh; I to 1 Rh"}}, "at_the_top": {"bonds_to_the_slab_Å": {"Rh1–Al(s)": [2.42, 2.66], "Rh1–Rh(s)": [2.78, 2.97], "C4–Rh(s)": [1.98], "Cl6–Rh(s)": [2.52], "I8–Rh(s)": [2.78], "I10–Rh(s)": [2.79]}, "own_bonds_Å": {"Rh1–C2": 1.89, "C2–O3": 1.15, "Rh1–C4": 2.07, "C4–O5": 1.18, "Rh1–Cl6": 2.26, "Al7–I8": 2.53, "Al7–I9": 2.46, "Al7–I10": 2.54}, "bader_charge_e": -0.91, "bader_charges_e": {"Rh1": -0.21, "C2": 0.98, "O3": -1.11, "C4": 0.81, "O5": -1.12, "Cl6": -0.47, "Al7": 1.92, "I8": -0.52, "I9": -0.65, "I10": -0.53}, "work_function_eV": {"clean": 5.02, "with_it": 4.66}, "d_band_centre_of_the_bonded_atoms_when_clean_eV": -1.62, "largest_move_of_a_slab_atom_Å": 0.17, "wavenumbers_cm-1": "14i 10 21 24 28 42 46 47 61 71 78 87 90 93 98 130 139 153 221 341 350 356 368 391 403 407 431 490 1793 1987", "structure_Å": "Rh1 0.00 0.00 1.88; C2 -1.31 -0.42 3.19; O3 -2.15 -0.63 3.95; C4 -0.72 1.94 1.93; O5 -0.80 2.67 2.86; Cl6 1.60 -1.49 2.46; Al7 0.18 -5.21 3.87; I8 1.71 -6.84 2.69; I9 0.37 -4.88 6.30; I10 -1.67 -4.05 2.57; Al(s) -1.08 -0.95 -0.06; Al(s) 1.55 0.91 -0.08; Rh(s) -0.99 1.77 -0.02; Rh(s) 1.47 -1.71 -0.05; Rh(s) 1.46 -6.91 -0.07; Rh(s) -1.02 -3.55 -0.10"}}, "notes": ["Whatever has over nine atoms other than H is in a wider cell than the rest. Each energy is taken against its own cell's clean slab."], "run_times": ["a search for a fragment's poses with the learned potential PET-MAD (118 atoms): 1,229 s on 16 vCPUs (AMD EPYC).", "a search for a step's saddles with the learned potential PET-MAD (122 atoms): 3,330 s on 16 vCPUs (AMD EPYC).", "rev-vdW-DF2 search for a saddle and its ends in our DFT code, with the learned potential PET-MAD choosing the steps (122 atoms): 1,429 s on 16 vCPUs (AMD EPYC).", "rev-vdW-DF2 relaxation of a slab in our DFT code (112 atoms): 67 s on 16 vCPUs (AMD EPYC).", "rev-vdW-DF2 single point on a slab in our DFT code, with a search for lower electronic states, 3 runs (112 to 122 atoms): 44 to 496 s each on 16 vCPUs (AMD EPYC).", "r²SCAN+rVV10 single point on a slab in our DFT code, with a search for lower electronic states, 2 runs (112 to 122 atoms): 207 to 318 s each on 16 vCPUs (AMD EPYC).", "optB88-vdW single point on a slab in our DFT code, with a search for lower electronic states, 2 runs (112 to 122 atoms): 58 to 59 s each on 16 vCPUs (AMD EPYC).", "RPBE single point on a slab in our DFT code, with a search for lower electronic states, 2 runs (112 to 122 atoms): 45 to 46 s each on 16 vCPUs (AMD EPYC).", "rev-vdW-DF2 force constants of an adsorbate by finite differences in our DFT code, 2 runs (122 atoms): 608 to 822 s each on 16 vCPUs (AMD EPYC)."]}